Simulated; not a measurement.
{"formula": "TlAg2SbCl6", "space_group": "R-3", "property": "orbital make-up of the electronic states", "method": {"name": "r²SCAN+rVV10, with Löwdin's projections of the states", "program": "our DFT code", "known_error": "In our tests on 61 crystals, our DFT code and VASP agreed within 0.05 eV on a centre and 1 point on a share nine times in ten, but another choice of orbitals often changes a share by 10 to 60% of itself, and typically moves a centre by 0.1 eV, or by 0.3 for an early metal's d and 0.7 for a metal's p."}, "notes": ["Our DFT code projects the states on free atoms' orbitals, made orthogonal by Löwdin's method, and our own script averages over energy, so counts and shares are approximate.", "A shell's centre is the mean energy of the middle 80% of its filled states, over all its element's atoms, and its marks are the means around their 10% and 90% points. Its count includes its share of the bonds, so a formally empty shell has one too.", "Energies are from the valence-band top, and states are counted down to −12 eV, or −17 for Tl 6s, Tl 6p, Sb 5s, Sb 5p and Cl 3p. A shell may have gaps between its marks, so its centre is a mean and needn't be a level. Weight in a distant band can pull a mark far out, and the centre too.", "The shares of the highest filled and the lowest empty state are means over any states that are degenerate with them. Those within 0.3 eV can differ, since a flatter band nearby can outweigh that state.", "The rest of the states lies in shells that aren't named, such as most elements' outer s, or in no orbital, as between the atoms. Most metals' empty p shells aren't projected on, so their neighbours' counts and shares take in part of that weight.", "These states are calculated without spin–orbit coupling, which would split Sb 5p and Tl 6p.", "The remaining notes are on the crystal's structure and ground state.", "r²SCAN+rVV10 puts Cu's and Ag's filled d levels too high, so such a compound's gap is typically 1 to 2 eV too narrow, and can close.", "With spin–orbit coupling a gap in r²SCAN+rVV10 is usually too narrow, so it needn't be nearer the real one than the gap without."], "structure": {"cell": {"a": 7.04, "c": 19.49}, "sites": [["Tl", "3a", 0, 0, 0], ["Ag", "6c", 0, 0, 0.3207], ["Sb", "3b", 0, 0, 0.5], ["Cl", "18f", 0.0134, 0.3868, 0.0846]], "relaxed_in": "r²SCAN+rVV10", "starting_structure": "a calculated one from the Alexandria database"}, "values": {"filled_shells": {"Tl 6s": {"electrons_per_atom": 2.0, "centre_eV": -3.57, "lower_mark_eV": -5.3, "upper_mark_eV": -0.8}, "Tl 6p": {"electrons_per_atom": 0.8, "centre_eV": null, "lower_mark_eV": null, "upper_mark_eV": -1.9}, "Ag 4d": {"electrons_per_atom": 9.9, "centre_eV": -2.06, "lower_mark_eV": -3.6, "upper_mark_eV": -0.7}, "Sb 5s": {"electrons_per_atom": 2.0, "centre_eV": -7.5, "lower_mark_eV": -12.3, "upper_mark_eV": -0.5}, "Sb 5p": {"electrons_per_atom": 1.9, "centre_eV": null, "lower_mark_eV": null, "upper_mark_eV": -2.1}, "Cl 3p": {"electrons_per_atom": 5.5, "centre_eV": -2.82, "lower_mark_eV": -4.7, "upper_mark_eV": -0.8}}, "shares_within_0.3_eV_of_the_valence_band_top_percent": {"Cl 3p": 57, "Ag 4d": 26, "Sb 5s": 12, "Tl 6s": 2, "Tl 6p": 1, "the rest": 2}, "shares_within_0.3_eV_of_the_conduction_band_bottom_percent": {"Sb 5p": 45, "Cl 3p": 15, "Tl 6p": 13, "Ag 4d": 1, "the rest": 26}, "shares_of_the_highest_filled_state_percent": {"Cl 3p": 65, "Tl 6s": 18, "Sb 5s": 13, "Ag 4d": 2, "the rest": 1}, "shares_of_the_lowest_empty_state_percent": {"Sb 5p": 44, "Tl 6p": 15, "Cl 3p": 13, "Ag 4d": 1, "the rest": 27}}, "ground_state": {"method": "r²SCAN+rVV10", "program": "our DFT code", "energy_above_hull_meV_per_atom": 66, "magnetic_order": "none"}, "notes_on_the_results": {"notes": ["Part of Tl 6p lies far down, among the s bands, which pull its lower mark down to −15.2 eV, and can pull its centre too, which comes out at −5.72 eV, so neither is given as a value.", "Part of Sb 5p lies far down, among the s bands, which pull its lower mark down to −15.1 eV, and can pull its centre too, which comes out at −5.74 eV, so neither is given as a value.", "The remaining notes are on the crystal's structure and ground state.", "The crystal's relaxation began in space group R3 with 10 atoms in the primitive cell, and ended within 0.03 Å of the higher symmetry of space group R-3."]}, "run_times": {"this_property": ["Our DFT code, r²SCAN+rVV10 single point with density of states (10 atoms, 5×5×5 k-mesh, 10×10×10 k-mesh for the density of states): 28 s on 16 vCPUs (AMD EPYC)."]}}